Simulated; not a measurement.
{"step": "Ir(acac)(CO)2* → Ir(CO)2* + acac*", "covered_by": "B*, 37 in the cell, or 23.0 a nm²", "abbreviations": {"acac": "acetylacetonate, C5H7O2"}, "face": "Ir(111)", "about": "Part of a network of reactions for the thermal atomic layer deposition of Ir on itself. The slab was cut from the crystal at rev-vdW-DF2's lattice (a = 3.859 Å), and is 11.1 Å thick, with its lowest 67% of atoms held. In rev-vdW-DF2's tests of this slab with Cl, CO and an adatom, a finer k-mesh than the energies' moved an energy of adsorption by up to 0.02 eV (1.0%), a wider cell (where the site was the same) by 0.05 eV (2.3%), and more held layers by 0.06 eV (2.9%), where the percentages are of those energies' mean size.", "method": "Plane-wave PAW DFT in our DFT code. rev-vdW-DF2 made the structures and vibrations, from starts that learned potentials proposed, and r²SCAN+rVV10, optB88-vdW and RPBE are single points on those structures. optB88-vdW is close kin to rev-vdW-DF2, so their agreement shows little. RPBE has no dispersion, so it binds large fragments too weakly, to the slab and to each other. A star marks what is adsorbed. Energies are electronic, with no zero-point energy unless they say so. PET-MAD ran with D3 dispersion. The slab is Ir150, with its lowest 100 atoms held, in a cell of 1.61 nm² by 30 Å, with a dipole correction. Its k-mesh is 2×2 shifted for structures and 3×3 shifted for energies, which are extrapolated from a Gaussian smearing of 0.2 eV. Each energy had a search for lower electronic states. rev-vdW-DF2's also tested for a magnet, and the other methods have spin only where it found one. In a bond or a structure the slab's atoms are marked (s) and the layer's (l), and z is from the slab's highest atom under the layer alone. Atoms count as bonded within 1.22 times the sum of their covalent radii plus 0.1 Å, and hollows of different stacking aren't told apart. Wavenumbers are with the slab held still, so by the reduced mass the stretch of a bond to one of its atoms is too low, by up to about half where that atom is much the lighter. The layer is held still too, so the stretch of a heavy atom's bond to one of its light atoms can be several times too low. The layer serves as the surface. Its atoms stay near their places in the lowest arrangement found in which all touch the slab, and none of the slab's moves by over about 1.8 Å. Each energy is taken against that layer alone. Whatever the equation names is added to the whole layer. Whether such a layer would form, or last at a process's temperature, isn't tested here. Each reactant and product is at its lowest found, in a cell of its own with the whole layer.", "the_layer_alone_in_rev-vdW-DF2": {"copies_by_their_bonds": {"B to 2 Ir": 13, "B to 3 Ir": 13, "B to 1 Ir": 10, "no bond to the slab": 1}, "contacts_of_bonding_length_between_copies": {"B–B": 57}}, "search": "The learned potential PET-MAD began 32 scans, and refined the lowest. DFT tried 2 of its lowest paths, and a lower one may exist. Moves between sites are taken to be faster than the step.", "known_errors": ["Against 15 barriers of small molecules on Ru, Rh, Ir and NiAl, derived from measurements (three are those of functionals that match molecular beams, one of them RPBE), the mean absolute error was 0.41 eV (46% of the mean size) in rev-vdW-DF2, 0.50 (55%) in r²SCAN+rVV10, 0.35 (39%) in optB88-vdW and 0.16 (18%) in RPBE. On average rev-vdW-DF2 put the 7 from the gas 0.56 eV (77%) too low, the 5 splittings on the surface 0.29 eV (31%) too low and the 3 recombinations 0.28 eV (22%) too high. In rev-vdW-DF2, 29 differences between them of over 0.2 eV (0.87 on average) were 58% off, and 86% had the right sign. So rev-vdW-DF2 missed our pass mark (0.2 eV and 25%, with differences under 50% off and 85% right in sign). RPBE met it. Trends between faces are barely tested. No measured case had a halogen, a precursor or a large ligand, or was on Mo or a silicide.", "In all 26 whole reactions that were checked against tabulated enthalpies (of metal halides, carbonyls and RuO₄), all four methods put the way from the gaseous precursor to the film too far uphill, by a mean 1.6 to 1.9 eV a molecule (47% to 57% of the mean size). Their spread doesn't show this error, and how it's shared among the steps is unknown.", "That check is of clean faces. Among spectators only two values were checked, water's binding among O on Ru and CO's barrier to burning among O on Rh (with 0.44 of a layer, against the measured 0.5), and the mean absolute error was 0.18 eV (20% of the mean size) in rev-vdW-DF2, 0.33 (37%) in r²SCAN+rVV10, 0.18 (21%) in optB88-vdW and 0.27 (30%) in RPBE. These are too few for a pass.", "A lower arrangement may exist. A fragment that is no step's reactant has seldom had such a start.", "Of 161 random states and tops on covered faces, a search twice as long from another seed found one lower by over 0.1 eV for 29 (18%), by 1.12 eV at most, and only a higher one for 25. It found one for 1 of the 2 that had none.", "In 14 random cases with no spin in the narrower cells, VASP's r²SCAN+rVV10 gave the saddles' heights over their two ends within 0.008 eV of this program's on average (1.0% of their mean size), and 0.04 eV at worst."], "outcome": "The top is a saddle that was converged on DFT's forces, with a negative curvature along its mode. DFT relaxations from its two sides gave the structures before and after it. Those could stop at 0.05 eV/Å, so either may be a shelf and no true minimum. It's the highest point of a path of several stages, not all of which DFT followed. The reactants are still whole on both sides of this saddle, so it only changes how they're bound. ", "top_above_the_reactants_eV": {"covered": {"rev-vdW-DF2": 0.69, "r²SCAN+rVV10": 0.79, "optB88-vdW": 0.67, "RPBE": 0.5, "range": "0.29 eV, 44% of their mean size (0.12 eV without RPBE)"}, "clean": {"rev-vdW-DF2": 1.16, "r²SCAN+rVV10": 1.17, "optB88-vdW": 1.21, "RPBE": 1.47}}, "top_above_the_free_molecule_eV": {"covered": {"rev-vdW-DF2": -1.94, "r²SCAN+rVV10": -2.04, "optB88-vdW": -1.88, "RPBE": -0.08, "range": "1.96 eV, 132% of their mean size (0.16 eV without RPBE)", "signs": "agree"}, "clean": {"rev-vdW-DF2": -1.83, "r²SCAN+rVV10": -2.4, "optB88-vdW": -1.79, "RPBE": 0.5}}, "rise_of_the_top_from_the_clean_face_eV": {"rev-vdW-DF2": -0.12, "r²SCAN+rVV10": 0.36, "optB88-vdW": -0.1, "RPBE": -0.58, "range": "0.94 eV, 324% of their mean size (0.48 eV without RPBE)", "signs": "differ"}, "rates": {"about": "By transition-state theory, at kT/h over the highest in free energy of the top and the two sides, with no tunnelling, diffusion or count of equivalent paths. Where two fragments meet, a constant is per site, and is to be multiplied by both coverages. The adsorbate's atoms vibrate harmonically on a rigid slab, with imaginary modes and those under 50 cm⁻¹ raised to that, which understates the entropy of what is loosely bound. They leave out the layer's own vibrations and the entropy of its arrangements. The products apart have no energy here, so no rise to them is counted.", "°C": [200, 300, 400], "forward": {"rev-vdW-DF2_zero_point_change_to_the_top_eV": -0.06, "rev-vdW-DF2_prefactor_over_the_top_at_300_°C_per_s": "4.0e+13", "log10_rate_constant_per_s": {"rev-vdW-DF2": [6.7, 8.0, 8.9], "r²SCAN+rVV10": [5.7, 7.2, 8.2], "optB88-vdW": [7.0, 8.2, 9.1], "RPBE": [8.8, 9.7, 10.4], "range": [3.1, 2.5, 2.2], "range_without_RPBE": [1.3, 1.0, 0.9]}}, "from_the_gas": {"about": "Of an ideal gas that is trapped at every collision, and then either leaves or takes this step, on 15 sites a nm².", "collisions_per_site_and_s_at_10_Pa": [4300.0, 3900.0, 3600.0], "log10_chance_per_collision": {"rev-vdW-DF2": [0.0, 0.0, 0.0], "r²SCAN+rVV10": [0.0, 0.0, 0.0], "optB88-vdW": [0.0, 0.0, 0.0], "RPBE": [-5.8, -5.9, -5.9], "range": [5.8, 5.9, 5.9], "range_without_RPBE": [0.0, 0.0, 0.0]}}}, "in_rev-vdW-DF2": {"apart": {"Ir(acac)(CO)2*": "Ir to 3 B; C to 1 B; O to 1 B"}, "along_the_path": {"before": {"eV_against_the_top_on_the_structures_mesh": -0.69, "parting_Ir1–O7_Å": 2.24, "bonded": "Ir to 3 B; C to 1 B; O to 1 B"}, "top": {"eV_against_the_top_on_the_structures_mesh": 0.0, "parting_Ir1–O7_Å": 2.79, "bonded": "Ir to 3 B; C to 1 B; O to 1 B"}, "after": {"eV_against_the_top_on_the_structures_mesh": -0.43, "parting_Ir1–O7_Å": 3.53, "bonded": "Ir to 3 B; C to 1 B; O to 1 B"}}, "at_the_top": {"bonds_to_the_slab_Å": {"Ir1–B(l)": [2.15, 2.19, 2.34], "C8–B(l)": [1.61], "O15–B(l)": [1.43]}, "own_bonds_Å": {"C2–C6": 1.51, "C6–O7": 1.23, "C6–C8": 1.49, "Ir1–C10": 2.4, "C8–C10": 1.55, "C10–C11": 1.51, "C10–O15": 1.37, "Ir1–C16": 1.88, "C16–O17": 1.15, "Ir1–C18": 1.98, "C18–O19": 1.14}, "bader_charge_e": -1.04, "bader_charges_e": {"Ir1": 0.35, "C2": -0.01, "C6": 0.93, "O7": -1.1, "C8": -0.5, "C10": 0.5, "C11": 0.04, "O15": -1.3, "C16": 0.97, "O17": -1.1, "C18": 1.03, "O19": -1.08}, "work_function_eV": {"the_layer_alone": 5.33, "with_it": 4.7}, "wavenumbers_cm-1": "205i 51 58 65 70 76 89 96 109 112 136 151 165 206 240 273 280 333 357 367 397 430 472 482 492 517 524 602 697 713 814 920 923 959 978 1014 1054 1132 1149 1172 1299 1335 1352 1409 1420 1428 1435 1624 2006 2030 2874 2917 2927 2999 3006 3052 3064", "structure_Å": "Ir1 0.00 0.00 3.33; C2 0.21 4.41 5.33; H3 -0.66 4.48 5.98; H4 0.06 5.07 4.45; H5 1.11 4.77 5.84; C6 0.38 3.00 4.83; O7 -0.52 2.17 5.00; C8 1.61 2.70 4.06; H9 2.48 3.17 4.57; C10 2.00 1.21 3.86; C11 2.62 0.56 5.07; H12 3.02 -0.44 4.82; H13 1.91 0.49 5.90; H14 3.47 1.18 5.39; O15 2.85 1.12 2.79; C16 0.70 -1.43 4.33; O17 1.06 -2.40 4.85; C18 -1.78 -0.12 4.19; O19 -2.82 -0.21 4.65; B(l) -1.14 1.50 1.94; B(l) 0.96 -1.03 1.65; B(l) 0.23 0.60 1.27; B(l) 1.55 3.24 2.55; B(l) 2.72 2.02 1.68"}}, "run_times": ["a search for a fragment's layers with the learned potential PET-MAD (188 atoms): 7,810 s on 16 vCPUs (Intel Xeon).", "anneals by molecular dynamics, and relaxations with a learned potential, and not DFT (187 atoms): 65 s on one shared H100.", "relaxations with a learned potential, and not DFT (187 atoms): 2 s on one shared H100.", "rev-vdW-DF2 relaxation of a slab in our DFT code, 5 runs (187 atoms): 374 to 954 s each on 16 vCPUs (AMD EPYC, Intel Xeon).", "a run of our DFT code that needed more memory, 2 runs (187 atoms): 269 to 346 s each on 16 vCPUs (AMD EPYC).", "rev-vdW-DF2 single point on a slab in our DFT code, with a search for lower electronic states, 3 runs (187 to 206 atoms): 2,586 to 3,348 s each on 32 vCPUs (Intel Xeon).", "a search for a fragment's poses with the learned potential PET-MAD (206 atoms): 3,382 s on 16 vCPUs (Intel Xeon).", "a search for a step's saddles with the learned potential PET-MAD (206 atoms): 6,273 s on 16 vCPUs (Intel Xeon).", "rev-vdW-DF2 search for a saddle and its ends in our DFT code, with the learned potential PET-MAD choosing the steps (206 atoms): 15,237 s on 16 vCPUs (AMD EPYC).", "r²SCAN+rVV10 single point on a slab in our DFT code, with a search for lower electronic states (187 atoms): 2,041 s on 16 vCPUs (Intel Xeon).", "optB88-vdW single point on a slab in our DFT code, with a search for lower electronic states (187 atoms): 286 s on 16 vCPUs (Intel Xeon).", "RPBE single point on a slab in our DFT code, with a search for lower electronic states (187 atoms): 291 s on 16 vCPUs (AMD EPYC).", "rev-vdW-DF2 single point on a slab in our DFT code, with a search for lower electronic states (187 atoms): 121 s on 16 vCPUs (AMD EPYC).", "r²SCAN+rVV10 single point on a slab in our DFT code, with a search for lower electronic states (206 atoms): 489 s on 32 vCPUs (AMD EPYC).", "optB88-vdW single point on a slab in our DFT code, with a search for lower electronic states (206 atoms): 231 s on 32 vCPUs (AMD EPYC).", "RPBE single point on a slab in our DFT code, with a search for lower electronic states (206 atoms): 172 s on 32 vCPUs (Intel Xeon).", "rev-vdW-DF2 force constants of an adsorbate by finite differences in our DFT code, 4 runs (206 atoms): 1,596 to 4,406 s each on 16 vCPUs (AMD EPYC, Intel Xeon)."]}